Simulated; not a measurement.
{"series": "Selective deposition: Ru(EtCp)₂ [bis(ethylcyclopentadienyl)ruthenium], after Hacac [acetylacetone (enol)], on two surfaces. The first is bare Ru(0001), and the second is each member in turn", "what_changes": "the second surface", "about": "These values are gathered from the members' own records, and the series may have further members that aren't given here. A pair of members is compared in the methods that have both. The methods disagree on it if two put it in opposite orders, each by more than any stated margin, and it's otherwise too close to tell if one is within that margin. Signs are counted likewise. A percentage is null where the mean size is within the margin. Agreement between methods doesn't show that they're right.", "quantities": [{"quantity": "the inhibitor's binding energy on the first clean surface less that on the second, in eV, which is negative where the first binds it more strongly", "methods_and_checks": ["Plane-wave PAW DFT, on periodic slabs. Learned potentials quenched any glass and proposed the poses and paths, and r²SCAN+rVV10 refined the lowest, so it gives the structures, bond lengths and charges. The other functionals' energies are single points on those structures, with hybrids only where the slab has a gap. A lower pose or path may exist, and only a few sorts of first reaction were searched. This method's transition states missed our check against measurements: r²SCAN+rVV10 put 18 of 19, mostly of small molecules on silicon and metals, lower against the gas than experiments do, and was off by 0.38 eV on average (76% of their mean size, or 3.7 decades in a rate at 250 °C), and rev-vdW-DF2 by 0.30 eV (59%). A second check judged r²SCAN+rVV10's mean errors by pass marks that we fixed beforehand. Its measurements are mostly of small molecules, and its desorptions mostly of weakly bound ones, near 200 K. The 55 free-energy barriers to desorption from metals were 22% off, mostly too high, which passes, but is no better than guessing one value for all (rev-vdW-DF2 was 30% off, mostly too low, and misses). Without Au and Ag r²SCAN+rVV10's error is 32%, which would miss. The 31 on bare oxides and graphite were 18% off, which passes (rev-vdW-DF2 was 29% off, and misses). The 20 prefactors of desorption were 1.5 decades off, mostly too high, which only just passes, but is no better than guessing one value for all. The 16 free-energy barriers to a first reaction on metals were 26% off, mostly too low, which misses (rev-vdW-DF2 was 26% off, mostly too low, and misses). The 14 free-energy barriers to a layer's decomposition on metals were 51% off, mostly too high, which misses, and is no better than guessing one value for all (rev-vdW-DF2 was 50% off, and misses). The worst was four times too high, in a perfect layer that left its fragments no free site, and 3 more layers gave no value. The 10 chances that a precursor reacts at a collision were 4.2 decades off, too high in 8, which misses, and is no better than guessing one value for all (rev-vdW-DF2 was 4.0 decades off, too high in 8, and misses). About half of those references are our estimates from the dose that saturates a face, whereas the calculation is for its best site. The 12 chances that H₂ or CH₄ reacts at a collision with a metal were 1.6 decades off, too high in 12, which passes (rev-vdW-DF2 was 1.0 decades off, too high in 10, and passes). The 43 full layers' densities were 27% off, which misses. On metals the outcome was right for 42 of 43 molecules that react on heating, and 18 of 27 that leave whole, which misses. Another 5 of its slowest cases hadn't ended. No rate was checked for a precursor of Mo, Ru or Hf, on a native oxide, or for any precursor on a layer. These are calculated steps on ideal slabs, and no forecast of whether or where a film grows, even where the methods agree. A rule that we built on such steps called 22 of 50 published cases of selective deposition rightly (44%), where always saying “no selectivity” gets 25."], "members": [{"member": "amorphous Al₂O₃ with 7.2 OH per nm²", "r²SCAN+rVV10": -0.73, "rev-vdW-DF2": -0.39, "optB88-vdW": 0.0}, {"member": "amorphous Ta₂O₅ with 4.7 OH per nm²", "r²SCAN+rVV10": -0.8, "rev-vdW-DF2": -0.49, "optB88-vdW": -0.06}, {"member": "amorphous TiO₂ with 4.1 OH per nm²", "r²SCAN+rVV10": -0.92, "rev-vdW-DF2": -0.71, "optB88-vdW": -0.33}]}]}